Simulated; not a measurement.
{"formula": "CrBr3", "space_group": "R-3", "property": "relaxed structure and ground state", "method": {"name": "vdW-DF2", "program": "VASP 6.6.1", "in_general": "The crystal is relaxed with density functional theory in VASP, a plane-wave PAW code, using vdW-DF2, a nonlocal van der Waals functional, with spin. DFT starts from a learned potential's guess (PET-MAD or PET-OMat) where that lies near the starting structure, and from the starting structure too where the guess goes far. A few collinear magnetic orders are tried wherever a moment survives, and the relaxation keeps the starting symmetry unless such an order lowers it. All this is at 0 K, for perfectly ordered crystals, without zero-point energy, spin–orbit coupling or a Hubbard U. VASP gives the energies, forces and stresses, and our own optimiser moves the atoms and the cell, with the stress corrected for the finite cutoff.", "caveats": ["This functional's exchange is a GGA's, which makes a magnetic insulator's gap far too narrow, or closes it. In our test rev-vdW-DF2 gave NiCl₂ 1.0 eV, where HSE06 gave 4.2.", "It is sometimes given in P3, a subgroup of this structure's R-3."]}, "notes": ["This functional's exchange is a GGA's, which makes a magnetic insulator's gap far too narrow, or closes it. In our test rev-vdW-DF2 gave NiCl₂ 1.0 eV, where HSE06 gave 4.2."], "caution": "Some of these results are doubtful; see the notes after them.", "structure": {"cell": {"a": 6.562, "c": 18.89}, "sites": [["Cr", "6c", 0, 0, 0.1665], ["Br", "18f", -0.0208, 0.3134, 0.0887]], "relaxed_in": "vdW-DF2", "starting_structure": "a measured one from the Crystallography Open Database", "before_relaxation": {"space_group": "R-3", "cell": {"a": 6.26, "c": 18.2}, "sites": [["Cr", "6c", 0, 0, 0.1667], ["Br", "18f", 0, 0.3333, 0.0887]]}}, "values": {"volume_Å3_per_atom": 29.35, "density_g_per_cm3": 4.13, "formation_energy_eV_per_atom": -0.87, "band_gap_eV": 1.39, "least_direct_gap_eV": 1.46, "magnetic_order": "ferromagnetic", "net_spin_moment_μB_per_formula_unit": 3.0, "largest_atomic_spin_moment_μB": 2.84}, "measured": ["Measured at an unlisted temperature: a = 6.260 Å and c = 18.200 Å (Kongelige Norske Videnskapers Selskab, Forhandlinger 5, 42, 1932; COD 1010151). Cells that old were often given in kX units, and so may be 0.2% too short. The relaxed volume is 14.1% larger. In the measured cell, the relaxed fractional coordinates put every atom within 0.13 Å of its measured place."], "notes_on_the_results": {"notes": ["Relaxed CrBr₃: space group R-3, 8 atoms in the primitive cell, 29.35 Å³ per atom, 4.13 g/cm³", "Neighbours: Cr has 6 Br (3 at 2.58 and 3 at 2.59 Å) [CrBr₆ octahedron, angles 86 to 93°]. Br has 2 Cr at 2.58 and 2.59 Å (94° apart). The shortest Cr–Cr distance is 3.79 Å.", "The strongest bonds, judged by their lengths, form layers, and the shortest contact between those is Br–Br at 3.97 Å.", "DFT ends in this structure both from the starting structure and from a learned potential's guess.", "Formation energy: −0.870 eV per atom, from antiferromagnetic bcc Cr (space group Im-3m) and solid Br₂ (space group Cmce).", "Magnetism: undecided, since the lowest states are too close to rank with confidence. One has opposed spins and no net moment, and the results here are for another, which is ferromagnetic, with a net moment of 3.00 μB per formula unit (μ₀M = 0.298 T). The moments within atomic spheres, whose radii are about 0.4 of each atom's shortest bond and so grow with it, are Cr 2.84 μB.", "This is the lowest state found from ten collinear starts. On the structure relaxed from parallel spins, rougher runs with fewer k-points give the states these energies in meV per Cr, by the share of Cr–Cr pairs that are opposed: parallel, 0; none at 3.79 Å, all at 6.29 Å and all at 7.35 Å, +1.3; 1/3 at 3.79 Å, none at 6.29 Å and 1/3 at 7.35 Å, +4.5; 1/3 at 3.79 Å, none at 6.29 Å and 4/9 at 7.35 Å, +4.5; all at 3.79 Å, all at 6.29 Å and 1/3 at 7.35 Å, +9.9. With each relaxed and with the full k-points, the best other state lies 1.4 meV per Cr higher. The gap depends on the order: in vdW-DF2 and on the same k-points, the other state, with opposed spins and no net moment, has a gap that is 0.11 eV wider. In the rougher runs, an opposed order at +4.5 meV per Cr has a gap in vdW-DF2 that is 0.19 eV wider than parallel spins'. The list leaves out further states, from +4.7 up.", "Band gap (vdW-DF2): 1.39 eV, indirect, from the zone-boundary point k = (0.5, 0, 0.5) to a point near k = (0.18, 0.36, 0.98). Both edges belong to the majority spin. The least direct gap within one spin is 1.46 eV, at a point near k = (0.31, 0.19, 1.03). Here k is in the reciprocal axes of the conventional cell."]}, "run_times": {"this_calculation": ["VASP, vdW-DF2 single point, 6 runs (8 atoms, light settings): from 22 s (25 k-points) to 46 s (25 k-points, spin-polarised) on 16 vCPUs (AMD EPYC), summing to 3.3 min.", "VASP, vdW-DF2 single point, 7 runs (spin-polarised, light settings): from 52 s (16 atoms, 16 k-points) to 5.3 min (32 atoms, 8 k-points) on 32 vCPUs, summing to 13 min.", "The learned potential PET-OMat, finite-difference Hessian to precondition DFT's relaxation, 5 runs: from 8 s to 11 s (both of those: 8 atoms) on 4 vCPUs, summing to 48 s.", "VASP, vdW-DF2 relaxation, 4 runs (8 atoms, spin-polarised): from 1.8 min (25 k-points, 3 steps) to 4.0 min (98 k-points, 3 steps) on 16 vCPUs, summing to 12 min.", "VASP, vdW-DF2 relaxation (16 atoms, 49 k-points, spin-polarised, 3 steps): 6.7 min on 32 vCPUs (AMD EPYC).", "VASP, vdW-DF2 single point with band energies (8 atoms, 98 k-points, bands at 185 k-points, spin-polarised): 5.7 min on 16 vCPUs (AMD EPYC).", "Together these used 16 vCPU-hours."]}}